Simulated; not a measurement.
{"formula": "CaMgIn3", "space_group": "I-4m2", "property": "orbital make-up of the electronic states", "method": {"name": "r²SCAN, with Löwdin's projections of the states", "program": "our DFT code", "known_error": "In our tests on 61 crystals, our DFT code and VASP agreed within 0.05 eV on a centre and 1 point on a share nine times in ten, but another choice of orbitals often changes a share by 10 to 60% of itself, and typically moves a centre by 0.1 eV, or by 0.3 for an early metal's d and 0.7 for a metal's p."}, "notes": ["Our DFT code projects the states on free atoms' orbitals, made orthogonal by Löwdin's method, and our own script averages over energy, so counts and shares are approximate.", "A shell's centre is the mean energy of the middle 80% of its filled states, over all its element's atoms, and its marks are the means around their 10% and 90% points. Its count includes its share of the bonds, so a formally empty shell has one too.", "Energies are from the Fermi level, and states are counted down to −17 eV. A shell may have gaps between its marks, so its centre is a mean and needn't be a level. Weight in a distant band can pull a mark far out, and the centre too.", "Densities of states are of both spins, and are converged to about 5%, except beside narrow peaks and in dips. Those at the Fermi level are averaged over about 0.1 eV, so beside a steep edge they take in its tail.", "The rest of the states lies in shells that aren't named, such as most elements' outer s, or in no orbital, as between the atoms. Most metals' empty p shells aren't projected on, so their neighbours' counts and shares take in part of that weight.", "The empty d shell of Ca is projected on for the shares, and not for the counts.", "The d shell of Ca is wide enough to take in part of the neighbours' states, so its weight at the Fermi level can be too high.", "These states are calculated without spin–orbit coupling, which would split In 5p."], "values": {"filled_shells": {"In 5s": {"electrons_per_atom": 1.2, "centre_eV": -6.23, "lower_mark_eV": -8.6, "upper_mark_eV": -2.6}, "In 5p": {"electrons_per_atom": 2.7, "centre_eV": -2.76, "lower_mark_eV": -6.6, "upper_mark_eV": -0.8}}, "states_at_the_fermi_level_per_eV_per_atom": 0.22, "mean_states_per_eV_per_atom_in_ranges_from_the_fermi_level": {"−1.5 to 0 eV": 0.37, "−0.3 to 0 eV": 0.21, "0 to 0.3 eV": 0.27, "0 to 1.5 eV": 0.41}, "shares_at_the_fermi_level_percent": {"In 5p": 59, "Ca 3d": 20, "In 5s": 11, "the rest": 10}, "states_at_the_fermi_level_per_eV_per_atom_of_its_element": {"Ca 3d": 0.22, "In 5s": 0.04, "In 5p": 0.22}}, "structure": {"cell": {"a": 4.586, "c": 12.696}, "sites": [["Ca", "2a", 0, 0, 0], ["Mg", "2c", 0, 0.5, 0.25], ["In", "2d", 0, 0.5, 0.75], ["In", "4e", 0, 0, 0.3913]], "relaxed_in": "r²SCAN", "starting_structure": "a calculated one from the Alexandria database"}, "ground_state": {"method": "r²SCAN", "program": "our DFT code", "energy_above_hull_meV_per_atom": 43, "magnetic_order": "none"}, "notes_on_the_results": {"notes": ["Within 1.5 eV of the Fermi level the density of states, per eV and atom and averaged over about 0.1 eV, is highest (0.61) at the lower end of that range. Within 1.5 eV of the Fermi level it is lowest (0.20) at −0.30 eV."]}, "run_times": {"this_property": ["Our DFT code, r²SCAN single point with density of states, 2 runs (5 atoms, 8×8×8 k-mesh, 15×15×15 k-mesh for the density of states): 54 to 55 s each on 4 vCPUs (AMD EPYC).", "Of these, the runs added for the analysis of the shells (methods run: r²SCAN) used 3.6 vCPU-minutes.", "Of these, the runs added for the analysis of the Fermi level (methods run: r²SCAN) used 3.7 vCPU-minutes.", "A calculation may also rest on runs that weren't added for it."]}}